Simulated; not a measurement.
{"formula": "La3Au2Al4", "space_group": "C2/m", "property": "relaxed structure and formation energy", "method": {"name": "r²SCAN", "program": "our DFT code", "known_error": "On alloys and other crystals with few anions or none in our tests, it missed measured formation enthalpies by 0.05 eV per atom and volumes by 1.5% on average. Its competing phases and elements may have used any of our builds. Put on one zero, their energies agreed within 0.13 meV per atom in nine of ten, but about one magnetic run in fifty ended in another state."}, "notes": ["DFT took every step of the relaxation. No distortion of lower symmetry was looked for, except any that an order of spins or orbitals brings, so the crystal may be unstable against one.", "The values with spin–orbit coupling rest on a further run, with no atom moved. All the others leave it out. In our tests on six compounds, our DFT code and VASP differed by 0.01 eV per atom on average in the coupling's effect on the formation energy.", "The hull is built from a list of measured and predicted phases of these elements, in the same method. Most of those were relaxed by a learned potential and then loosely by DFT, which in a few left the potential's cell as it was.", "In our tests the cohesive energies of 22 transition metals missed by 0.4 eV per atom on average, and a compound carries its elements' errors in proportion.", "The states at the Fermi level are averaged over about 0.1 eV.", "A label such as La1 counts that element's sites, in the structure's order.", "The formation energy is relative to double hcp La, fcc Au and fcc Al.", "Our list of phases has no other structure of this formula, so none was compared."], "caution": "Some of these results are doubtful; see the notes after them.", "values": {"formation_energy_eV_per_atom": -0.664, "energy_above_hull_meV_per_atom": 62, "cohesive_energy_eV_per_atom": 4.33, "band_gap_eV": 0.0, "states_at_fermi_level_per_eV_per_atom": 0.74, "unenhanced_sommerfeld_coefficient_mJ_per_K2_per_mol_of_atoms": 1.74, "density_g_per_cm3": 6.94, "volume_Å3_per_atom": 24.44, "magnetic_order": "none", "formation_energy_with_spin_orbit_eV_per_atom": -0.688, "band_gap_with_spin_orbit_eV": 0.0, "states_at_fermi_level_with_spin_orbit_per_eV_per_atom": 0.73, "dimensions_of_bonding": 3, "is_polar": false, "nearest_neighbours_Å": {"Au–Al": 2.52, "La–La": 3.25, "La–Al": 3.27}, "neighbours": {"La1": "8 Al (4 at 3.39, 2 at 3.45 and 2 at 3.61 Å) and 4 Au at 3.48 Å", "La2": "1 La at 3.25 Å, 3 Au (1 at 3.26 and 2 at 3.47 Å) and 8 Al at 3.27 to 3.51 Å", "Au": "4 Al (1 at 2.52, 2 at 2.54 and 1 at 2.66 Å) and 5 La (1 at 3.26, 2 at 3.47 and 2 at 3.48 Å)", "Al1": "3 Au (2 at 2.54 and 1 at 2.66 Å), 2 Al at 3.22 Å and 6 La at 3.32 to 3.61 Å", "Al2": "1 Au at 2.52 Å, 2 Al at 2.62 Å and 6 La at 3.27 to 3.45 Å"}, "lowest_mixture_of_other_formulas": [{"formula": "LaAuAl", "space_group": "Imm2", "share_of_atoms": 0.667, "formation_energy_eV_per_atom": -0.818, "structure_is_from": "OQMD"}, {"formula": "LaAl2", "space_group": "Fd-3m", "share_of_atoms": 0.333, "formation_energy_eV_per_atom": -0.541, "structure_is_from": "the Materials Project"}], "energy_above_that_mixture_meV_per_atom": 62, "lower_form_from_a_second_start": {"space_group": "C2/m", "cell": {"a": 11.3, "b": 4.641, "c": 8.845, "beta": 110.53}, "sites": [["La", "2a", 0, 0, 0], ["La", "4i", 0.3234, 0, 0.3495], ["Au", "4i", 0.4023, 0, 0.7303], ["Al", "4i", 0.0205, 0, 0.3581], ["Al", "4i", 0.2605, 0, 0.9218]]}}, "structure": {"cell": {"a": 11.84, "b": 4.41, "c": 9.068, "beta": 111.72}, "sites": [["La", "2a", 0, 0, 0], ["La", "4i", 0.3964, 0, 0.3224], ["Au", "4i", 0.3354, 0, 0.7005], ["Al", "4i", 0.1447, 0, 0.4276], ["Al", "4i", 0.2693, 0, 0.935]], "relaxed_in": "r²SCAN", "before_relaxation": {"source": "a calculated one from the Alexandria database", "space_group": "C2/m", "cell": {"a": 11.151, "b": 4.613, "c": 8.939, "beta": 106.16}, "sites": [["La", "2a", 0, 0, 0], ["La", "4i", 0.3714, 0, 0.3092], ["Au", "4i", 0.3368, 0, 0.6761], ["Al", "4i", 0.1035, 0, 0.4238], ["Al", "4i", 0.2755, 0, 0.9341]]}}, "notes_on_the_results": {"notes": ["The crystal's relaxation moved far from the starting structure.", "Started from a learned potential's guess instead, DFT relaxes the crystal into another form, with space group C2/m and 24.13 Å³ per atom, which is 35 meV per atom lower, and which the energy above the hull doesn't count.", "Neighbours in that form: La1 has 8 Al (2 at 3.09, 2 at 3.25 and 4 at 3.45 Å), 4 Au at 3.23 Å and 2 La at 3.87 Å. La2 has 4 Au (1 at 3.17, 2 at 3.34 and 1 at 3.41 Å), 8 Al at 3.20 to 3.60 Å and 2 La at 3.87 and 3.94 Å. Au has 3 Al (2 at 2.69 and 1 at 2.71 Å) and 6 La at 3.17 to 3.41 Å. Al1 has 2 Au at 2.69 Å, 2 Al at 2.71 and 3.27 Å and 6 La at 3.09 to 3.46 Å. Al2 has 1 Au at 2.71 Å, 3 Al (2 at 2.75 and 1 at 3.27 Å) and 6 La at 3.23 to 3.60 Å.", "The other values and the later notes are of the crystal, and not of that form.", "No lower state came from starting with parallel or opposed spins."]}, "run_times": {"relaxation_and_ground_state": ["The learned potential PET-MAD, first guess at the structure, which DFT may not use (9 atoms): 10 s on 4 vCPUs (AMD EPYC).", "Our DFT code, r²SCAN single point, 11 runs (9 atoms): from 7 s (144 k-points, light settings) to 30 s (144 k-points, spin-polarised, light settings) on 4 vCPUs (AMD EPYC), summing to 3.3 min.", "Our DFT code, r²SCAN single point, 14 runs: from 7 s (9 atoms, 180 k-points, spin-polarised, light settings) to 23 s (18 atoms, 96 k-points, spin-polarised, light settings) on 16 vCPUs (AMD EPYC), summing to 3.5 min.", "Our DFT code, r²SCAN relaxation, 7 runs (9 atoms): from 6 s (72 k-points, 2 steps) to 34 s (192 k-points, spin-polarised, 7 steps) on 16 vCPUs (AMD EPYC), summing to 2.0 min.", "Our DFT code, r²SCAN single point with band energies (9 atoms, 240 k-points, bands at 282 k-points): 15 s on 16 vCPUs (AMD EPYC).", "Our DFT code, r²SCAN single point with density of states (9 atoms, 100 k-points, 800-point k-mesh for the density of states): 14 s on 16 vCPUs (AMD EPYC).", "Our DFT code, r²SCAN+SOC single point with density of states (9 atoms, 100 k-points, 800-point k-mesh for the density of states): 40 s on 16 vCPUs (AMD EPYC).", "Together these used 2.0 vCPU-hours."]}}